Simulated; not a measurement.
{"formula": "InSn", "space_group": "Cmmm", "property": "relaxed structure and formation energy", "method": {"name": "r²SCAN", "program": "dft", "known_error": "On alloys and other crystals with few anions or none in our tests, it missed measured formation enthalpies by 0.05 eV per atom and volumes by 1.5% on average. Its competing phases and elements may have used any of our builds. Put on one zero, their energies agreed within 0.13 meV per atom in nine of ten, but about one magnetic run in fifty ended in another state."}, "notes": ["DFT took every step of the relaxation. No distortion of lower symmetry was looked for, except any that an order of spins or orbitals brings, so the crystal may be unstable against one.", "The values with spin–orbit coupling rest on a further run, with no atom moved. All the others leave it out.", "The hull is built from a list of measured and predicted phases of these elements, in the same method. Most of those were relaxed by a learned potential and then loosely by DFT, which in a few left the potential's cell as it was.", "The states at the Fermi level are averaged over about 0.1 eV.", "The formation energy is relative to tetragonal In and grey Sn.", "r²SCAN puts grey tin, the reference for Sn, about 0.1 eV per atom too far below white tin, the metal (against the real difference in Mehl et al., arXiv:2010.07168). So a metal's formation energy can be about 0.1 eV too high for each Sn atom, as our fit to measured intermetallics also finds, with a wide scatter. That changes its energy above the hull only where elemental Sn is a competing phase."], "caution": "Some of these results are doubtful; see the notes after them.", "values": {"formation_energy_eV_per_atom": 0.118, "energy_above_hull_meV_per_atom": 118, "cohesive_energy_eV_per_atom": 2.71, "band_gap_eV": 0.0, "states_at_fermi_level_per_eV_per_atom": 0.48, "unenhanced_sommerfeld_coefficient_mJ_per_K2_per_mol_of_atoms": 1.14, "density_g_per_cm3": 7.2, "volume_Å3_per_atom": 26.93, "magnetic_order": "none", "formation_energy_with_spin_orbit_eV_per_atom": 0.12, "band_gap_with_spin_orbit_eV": 0.0, "states_at_fermi_level_with_spin_orbit_per_eV_per_atom": 0.48, "dimensions_of_bonding": 3, "is_polar": false, "nearest_neighbours_Å": {"In–Sn": 3.17}, "neighbours": {"In": "8 Sn (4 at 3.17 and 4 at 3.49 Å) and 4 In at 3.49 Å [cuboctahedron]", "Sn": "8 In (4 at 3.17 and 4 at 3.49 Å) and 4 Sn at 3.49 Å [cuboctahedron]"}, "lowest_mixture_of_other_formulas": [{"formula": "In", "share_of_atoms": 0.5}, {"formula": "Sn", "share_of_atoms": 0.5}], "energy_above_that_mixture_meV_per_atom": 118}, "measured": ["Measured on InSn (phase not stated): band gap 0 eV (a metal, no gap)."], "structure": {"cell": {"a": 4.499, "b": 5.344, "c": 4.481}, "sites": [["In", "2a", 0, 0, 0], ["Sn", "2c", 0.5, 0, 0.5]], "relaxed_in": "r²SCAN", "before_relaxation": {"source": "a calculated one from the Alexandria database", "space_group": "P2/m", "cell": {"a": 3.191, "b": 5.151, "c": 3.354, "beta": 95.25}, "sites": [["In", "1a", 0, 0, 0], ["Sn", "1h", 0.5, 0.5, 0.5]]}}, "notes_on_the_results": {"notes": ["The crystal's relaxation began in space group P2/m with 2 atoms in the primitive cell, and ended within 0.03 Å of the higher symmetry of space group Cmmm.", "Another structure of this formula, one built by analogy with a form of InPb, in space group R-3m, lies 4 meV per atom above the crystal, which counts as a tie, and has nearly the same volume.", "No moments survive from a start with parallel spins."]}, "run_times": {"relaxation_and_ground_state": ["The learned potential PET-MAD, first guess at the structure, which DFT may not use (2 atoms): 12 s on 4 vCPUs (AMD EPYC).", "r²SCAN single point, 6 runs (2 atoms): from 3 s (168 k-points, spin-polarised) to 13 s (968 k-points, spin-polarised, light settings) on 4 vCPUs, summing to 48 s.", "r²SCAN relaxation, 3 runs (2 atoms): from 8 s (1,680 k-points, 10 steps) to 22 s (3,780 k-points, 8 steps) on 16 vCPUs (AMD EPYC), summing to 40 s.", "r²SCAN relaxation, 3 runs (2 atoms): from 6 s (640 k-points, 4 steps) to 20 s (1,764 k-points, 13 steps) on 4 vCPUs (AMD EPYC), summing to 36 s.", "r²SCAN single point with band energies (2 atoms, 810 k-points, bands at 662 k-points): 5 s on 4 vCPUs (AMD EPYC).", "r²SCAN single point with density of states (2 atoms, 2,916 k-points): 18 s on 4 vCPUs (Intel Xeon).", "r²SCAN+SOC single point with density of states (2 atoms, 2,916 k-points): 16 s on 16 vCPUs (Intel Xeon).", "Together these used 23 vCPU-minutes."]}}